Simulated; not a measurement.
{"formula": "Mg2InBi", "space_group": "P2_1/m", "property": "relaxed structure and formation energy", "method": {"name": "r²SCAN+rVV10", "program": "dft"}, "notes": ["A learned potential took the relaxation's first steps, and DFT finished it. No distortion of lower symmetry was looked for, except any that an order of spins or orbitals brings, so the crystal may be unstable against one.", "The values with spin–orbit coupling rest on a further run, with no atom moved. All the others leave it out.", "The hull is built from a list of measured and predicted phases of these elements, in the same method. Most of those were relaxed by a learned potential and then loosely by DFT, which in a few left the potential's cell as it was.", "Without spin–orbit coupling, which lowers free atoms of Tl, Pb, Bi and Po, the cohesive energy is too high.", "The states at the Fermi level are averaged over about 0.1 eV.", "A label such as Mg1 counts that element's sites, in the structure's order.", "The formation energy is relative to hcp Mg, fcc In and rhombohedral Bi.", "Our list of phases has no other structure of this formula, so none was compared."], "values": {"formation_energy_eV_per_atom": -0.141, "energy_above_hull_meV_per_atom": 92, "cohesive_energy_eV_per_atom": 2.35, "band_gap_eV": 0.0, "states_at_fermi_level_per_eV_per_atom": 0.28, "unenhanced_sommerfeld_coefficient_mJ_per_K2_per_mol_of_atoms": 0.65, "density_g_per_cm3": 6.12, "volume_Å3_per_atom": 25.26, "magnetic_order": "none", "formation_energy_with_spin_orbit_eV_per_atom": -0.131, "band_gap_with_spin_orbit_eV": 0.0, "states_at_fermi_level_with_spin_orbit_per_eV_per_atom": 0.26, "dimensions_of_bonding": 3, "is_polar": false, "nearest_neighbours_Å": {"Mg–Bi": 3.08, "Mg–In": 3.1}, "neighbours": {"Mg1": "3 Bi (2 at 3.08 and 1 at 3.24 Å), 4 In (1 at 3.10 and 3 at 3.14 Å) and 4 Mg (2 at 3.19, 1 at 3.28 and 1 at 3.53 Å)", "Mg2": "4 Bi (3 at 3.09 and 1 at 3.15 Å), 3 In (2 at 3.12 and 1 at 3.21 Å) and 2 Mg at 3.28 and 3.53 Å", "In": "7 Mg at 3.10 to 3.21 Å, 2 In at 3.13 Å and 2 Bi at 3.24 and 3.61 Å", "Bi": "7 Mg at 3.08 to 3.24 Å and 2 In at 3.24 and 3.61 Å"}, "lowest_mixture_of_other_formulas": [{"formula": "Mg3Bi2", "space_group": "P-3m1", "share_of_atoms": 0.625, "formation_energy_eV_per_atom": -0.31, "structure_is_from": "the Materials Project"}, {"formula": "Mg2In5", "space_group": "P4/mbm", "share_of_atoms": 0.25, "formation_energy_eV_per_atom": -0.093, "structure_is_by_analogy": true}, {"formula": "Mg3In4", "space_group": "Cmmm", "share_of_atoms": 0.125, "formation_energy_eV_per_atom": -0.122, "structure_is_by_analogy": true}], "energy_above_that_mixture_meV_per_atom": 92}, "structure": {"cell": {"a": 6.24, "b": 5.053, "c": 6.623, "beta": 104.56}, "sites": [["Mg", "2e", 0.151, 0.25, 0.0864], ["Mg", "2e", 0.2832, 0.25, 0.6375], ["In", "2e", 0.6458, 0.25, 0.0769], ["Bi", "2e", 0.7883, 0.25, 0.6394]], "relaxed_in": "r²SCAN+rVV10", "before_relaxation": {"source": "a calculated one from the Alexandria database", "space_group": "P2_1/m", "cell": {"a": 6.395, "b": 5.125, "c": 6.651, "beta": 104.78}, "sites": [["Mg", "2e", 0.1595, 0.25, 0.0815], ["Mg", "2e", 0.3108, 0.25, 0.6312], ["In", "2e", 0.6516, 0.25, 0.0857], ["Bi", "2e", 0.8115, 0.25, 0.6429]]}}, "notes_on_the_results": {"notes": ["No moments survive from a start with parallel spins.", "Its electrons could fill whole bands, but these overlap the next by at least 0.87 eV."], "on_the_method": {"known_error": "On compounds with a large volume per atom in our tests, it missed measured formation enthalpies by 0.06 eV per atom and volumes by 1.7% on average. Its competing phases and elements may have used any of our builds. Put on one zero, their energies agreed within 0.13 meV per atom in nine of ten, but about one magnetic run in fifty ended in another state."}}, "run_times": {"relaxation_and_ground_state": ["The learned potential PET-MAD, first guess at the structure, which DFT may not use (8 atoms): 15 s on 4 vCPUs (AMD EPYC).", "r²SCAN+rVV10 single point, 2 runs (8 atoms): 10 s (168 k-points, light settings) and 14 s (48 k-points, spin-polarised) on 4 vCPUs (AMD EPYC).", "r²SCAN+rVV10 single point, 2 runs (8 atoms): 8 s (480 k-points) and 8 s (168 k-points, spin-polarised, light settings) on 16 vCPUs (AMD EPYC).", "r²SCAN+rVV10 relaxation (8 atoms, 200 k-points, 7 steps): 15 s on 16 vCPUs (AMD EPYC).", "r²SCAN+rVV10 single point with band energies (8 atoms, 240 k-points, bands at 333 k-points): 11 s on 16 vCPUs (AMD EPYC).", "r²SCAN+rVV10 single point with density of states (8 atoms, 90 k-points, 720-point k-mesh for the density of states): 9 s on 16 vCPUs (AMD EPYC).", "r²SCAN+rVV10+SOC single point with density of states (8 atoms, 90 k-points, 720-point k-mesh for the density of states): 29 s on 16 vCPUs (AMD EPYC).", "Together these used 24 vCPU-minutes."]}}